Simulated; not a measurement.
{"formula": "BiGa(SeO3)3", "space_group": "P2_12_12_1", "property": "refractive index and optical absorption", "method": {"name": "r²SCAN with spin–orbit coupling, by independent particles, with the shift that would give HSE06's gap without the coupling, and without excitons, local fields or phonons", "program": "dft", "known_error": "In our tests it missed 15 measured gaps of compounds of Tl, Pb or Bi by 0.4 eV on average, mostly too low, and eight refractive indices were 4% too high."}, "notes": ["Each transition is smeared by 0.1 eV, which limits how well an onset is placed.", "The remaining notes are on the crystal's structure and ground state.", "With spin–orbit coupling a gap in r²SCAN is usually too narrow, so it needn't be nearer the real one than the gap without."], "caution": "The crystal's structure or ground state is in some doubt; see the notes after the results.", "structure": {"cell": {"a": 7.531, "b": 8.63, "c": 12.791}, "sites": [["Bi", "4a", 0.2148, 0.209, 0.0314], ["Ga", "4a", 0.2515, 0.2256, 0.3294], ["Se", "4a", 0.0668, 0.4472, 0.8215], ["Se", "4a", 0.0756, 0.9021, 0.2777], ["Se", "4a", 0.0894, 0.4018, 0.5425], ["O", "4a", 0.039, 0.6414, 0.8264], ["O", "4a", 0.0436, 0.3976, 0.9523], ["O", "4a", 0.0552, 0.08, 0.3336], ["O", "4a", 0.084, 0.6021, 0.5474], ["O", "4a", 0.1189, 0.3784, 0.4126], ["O", "4a", 0.136, 0.8842, 0.9481], ["O", "4a", 0.141, 0.3414, 0.2063], ["O", "4a", 0.1459, 0.9006, 0.7135], ["O", "4a", 0.1689, 0.7898, 0.373]], "relaxed_in": "r²SCAN", "starting_structure": "a calculated one from the Open Quantum Materials Database"}, "values": {"refractive_index_at_long_wavelengths": 1.97, "electronic_permittivity": 3.86, "refractive_index_at_589_nm": 2.02, "refractive_index_at_589_nm_by_polarisation": {"along a": 2.01, "along b": 2.03, "along c": 2.01}, "birefringence_at_long_wavelengths": 0.026, "birefringence_at_589_nm": 0.026, "abbe_number": 26, "onset_of_direct_absorption_at_1_per_μm_eV": 4.49, "onset_above_band_gap_eV": 0.02, "onset_of_direct_absorption_at_10_per_μm_eV": 4.63, "direct_absorption_at_589_nm_per_μm": 0, "efficiency_of_an_ideal_solar_cell_0.5_μm_thick_by_direct_absorption_percent": 0.0}, "ground_state": {"method": "r²SCAN", "program": "dft", "energy_above_hull_meV_per_atom": 0, "magnetic_order": "none"}, "notes_on_the_results": {"notes": ["Every transition is moved up by 0.88 eV, which without the coupling would make the least direct gap 5.07 eV, as in HSE06. The coupling narrows r²SCAN's least direct gap by 0.58 eV, to 3.61 eV, which the shift makes 4.49 eV. It narrows r²SCAN's band gap by 0.60 eV, and the same change turns the 5.07 eV in HSE06 into 4.48 eV.", "All polarisations reach 1 per μm together, at 4.49 eV.", "Up to 11 eV, the mean ε₂, smoothed by 0.1 eV, has peaks of 2.4 at 5.0 eV and 4.5 at 7.1 eV.", "Without the coupling, by the same functional and shift, absorption would reach 1 per μm at 5.09 eV, which is 0.02 eV above its band gap of 5.07 eV; the spread between polarisations would be 0.08 eV; the index at 589 nm would be 1.99; the Abbe number would be 30.5; a film's efficiency would be 0.0%.", "The remaining notes are on the crystal's structure and ground state.", "The ground state's band edges weren't searched for again with spin–orbit coupling, so its gap with that may be too wide.", "Without spin–orbit coupling, a wide gap in r²SCAN of an oxide of Bi is typically within about 10% of the measured edge of absorption."]}, "run_times": {"this_property": ["r²SCAN single point (56 atoms, 18 k-points): 22 s on 16 vCPUs (Intel Xeon).", "HSE06 single point with band energies (56 atoms, 8 k-points, bands at 4 k-points): 60 s on 32 vCPUs (Intel Xeon).", "r²SCAN+SOC single point with band energies (56 atoms, 18 k-points, with a search for the band edges over many further k-points): 95 s on 16 vCPUs (AMD EPYC).", "r²SCAN+SOC single point with independent-particle optics (56 atoms, 36 k-points, 288-point k-mesh for the optics, 868 bands): 27 min on 16 vCPUs (AMD EPYC).", "r²SCAN single point with independent-particle optics, 2 runs (56 atoms, 434 bands): 76 s (24 k-points, 12-point k-mesh for the optics, k·p interpolation between the k-points) and 3.9 min (36 k-points, 288-point k-mesh for the optics) on 16 vCPUs (AMD EPYC).", "Together these used 9.7 vCPU-hours."]}}